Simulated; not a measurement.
{"material": "amorphous SiO₂/largely crystalline HfO₂ with an oxide layer of 75% B and 25% Tm", "family": "dipole layers between amorphous silica and largely crystalline hafnia", "design": {"dopant": "Tm", "codopant": "B", "share": 75}, "added_cations_1e14_per_cm2": {"B": 5.44, "Tm": 1.81}, "method": "Learned potentials made this structure. NEP89 quenched the two films, and PET-MAD relaxed them, and then, with every mass set to 25 u, melted the middle of the stack at 5000 K, held it at 3200 K for 4.5 ps, cooled it to 1400 K in 9 ps and then to 100 K, and relaxed it. r²SCAN in our DFT code at 500 eV (PAW, Γ point, dipole correction) then relaxed it for up to 12 steps, towards 0.12 eV/Å. Atoms tagged 0 stayed where the potentials put them, and those tagged 2 moved as one body. The undoped stacks' and crystalline oxides' values were calculated beforehand in our DFT code, with the same PAW files. A threshold shift is the vacuum step of a blank, which is the same stack with a layer of HfO₂, less this stack's. The learned potential is poor for open 4f shells, so it melted Lu in place of Tm, and only the DFT relaxation tells the two apart. There Tm is trivalent, with its 4f electrons held in the core, so their levels are left out of the gap.", "check_against_measurements": "This method missed its check: for six elements, differences between mean shifts were 0.32 V off, where 0.25 was allowed and predicting no change gives 0.44. That supports a large change's direction, and not its size. The other quantities are unchecked. No measured shift was compared for B. No measured shift was compared for Tm.", "limits": "There is no silicon channel, gate metal or fixed charge, and the layer was put at the interface by hand. The potentials have no explicit long-range electrostatics. PET-MAD's energies favour large dipoles more than r²SCAN's do, so it probably exaggerates differences between layers. The slab's free faces can set its gap. The melt's height is fixed by an assumed volume for each oxide, which the added thickness mostly repeats.", "note": "This is one small glass. Its step scatters from glass to glass by 0.6 to 1.2 V, depending on the layer, so only the mean of many is a prediction. A state's shares are as our DFT code divides it among the atoms, and another division would give other shares.", "caution": "Some of these results are doubtful; see the notes after them.", "zero_of_the_shifts": "The blank only adds HfO₂ to HfO₂, which should shift nothing, yet its vacuum step lies 0.26 ± 0.05 V from that of the stack with no layer, for an unknown cause. So the zero of these shifts is unsure by about that much, and those from the blank were mostly more negative than the measured ones. This layer's mean shift is negative from the blank and positive from the stack with no layer, so the calculation doesn't show which way it moves a threshold.", "threshold_shift_of_all_cells_V": {"mean": -0.228, "standard_error": 0.086, "cells": 127, "mean_from_the_stack_with_no_layer": 0.036}, "r2SCAN": {"vacuum_step_hafnia_less_silica_eV": -2.169, "slab_gap_eV": 3.464, "highest_filled_state_shares": {"O": 0.94, "Si": 0.02, "Hf": 0.0, "B": 0.03, "Tm": 0.02}, "lowest_empty_state_shares": {"O": 0.39, "Si": 0.0, "Hf": 0.61, "B": 0.0, "Tm": 0.0}, "threshold_shift_V": 0.625, "largest_force_left_eV_per_angstrom": 0.09, "dopants": {"B": {"effective_coordination_number": 2.95, "oxygen_bond_angstrom": 1.368, "share_of_its_oxygens_on_Si": 0.47, "share_of_its_oxygens_on_Hf": 0.2}, "Tm": {"effective_coordination_number": 5.11, "oxygen_bond_angstrom": 2.208, "share_of_its_oxygens_on_Si": 0.7, "share_of_its_oxygens_on_Hf": 0.2}}, "Si_O_Si_bridges": 39, "oxygens_on_one_Si": 18, "O_O_bonds": 0}, "structure_from_the_learned_potentials": {"cell_angstrom": [10.5, 10.5, 29.0], "elements": "O Si Si Si O O O Si O O O O O O O Si O O Si Si O O Si O O Si O O Si O Si O Si O Si O O O Si O O O O O Si Si O O O Si O O O O Si O O Si O O O O O Si O Si O Si Si Si O O O O O Hf O Hf O O Hf Hf Hf Hf Hf O O O Hf O O O O Hf O Hf O O O O O O O O O O O O O Hf O Hf Hf O Hf Hf O O O O Hf Hf O O O Hf O O Hf O Hf Hf Hf O O O Hf O O O O Hf O O O O B O O B Tm O O O Tm O O O B O O B B B", "tags": "11101010011010101100010010001110100001111110111101101010100001010011101011112111111121212122222122121222122212212221111121112221112222112212212111111111111111111111", "positions_angstrom": [[10.182, 4.9, 10.287], [6.89, 9.981, 10.475], [5.188, 8.875, 12.885], [6.634, 8.382, 7.658], [6.719, 0.365, 14.863], [3.826, 2.789, 8.973], [5.589, 1.937, 13.117], [9.465, 2.589, 8.425], [0.504, 2.255, 7.962], [8.146, 7.187, 13.862], [6.285, 9.22, 11.768], [0.215, 10.23, 7.919], [8.467, 10.199, 10.794], [9.564, 5.928, 6.238], [6.136, 0.934, 10.539], [0.152, 10.073, 6.284], [9.815, 3.613, 12.602], [6.089, 6.106, 11.404], [8.408, 1.641, 5.989], [4.251, 2.934, 7.433], [5.741, 6.997, 7.66], [4.514, 10.146, 13.622], [5.97, 5.375, 7.58], [7.142, 5.053, 6.517], [5.58, 3.476, 11.069], [5.689, 0.572, 6.251], [8.088, 7.968, 7.114], [10.138, 7.206, 8.549], [9.363, 3.732, 11.047], [1.577, 5.52, 12.606], [6.473, 4.726, 10.631], [8.391, 1.663, 7.624], [2.804, 2.394, 10.217], [6.766, 9.087, 9.1], [2.854, 0.858, 6.296], [1.548, 0.157, 5.624], [4.211, 0.313, 5.581], [1.627, 1.239, 10.04], [10.468, 6.526, 10.002], [3.72, 5.516, 10.995], [3.735, 1.715, 11.343], [0.084, 7.693, 14.292], [1.995, 3.699, 10.677], [4.683, 4.481, 7.134], [9.106, 8.108, 14.866], [4.609, 6.29, 12.059], [5.934, 8.065, 14.081], [9.313, 2.447, 10.045], [3.076, 2.492, 6.371], [3.177, 2.531, 16.097], [9.81, 7.162, 11.306], [6.43, 4.784, 9.016], [1.59, 6.392, 10.047], [9.149, 4.119, 8.029], [5.941, 6.367, 16.913], [2.651, 0.53, 7.907], [4.17, 7.858, 12.172], [9.586, 7.378, 7.015], [9.504, 0.503, 5.59], [8.792, 3.213, 5.59], [6.974, 1.133, 5.4], [10.007, 5.277, 17.534], [6.045, 9.573, 6.745], [5.282, 0.907, 14.314], [5.433, 1.809, 7.287], [8.686, 4.574, 6.535], [7.918, 4.414, 11.222], [5.318, 1.968, 11.509], [2.134, 5.27, 11.103], [1.196, 0.878, 8.54], [8.24, 0.603, 13.002], [10.424, 8.464, 6.118], [6.956, 5.348, 17.712], [2.433, 7.5, 14.585], [1.538, 2.642, 19.851], [8.562, 6.739, 18.088], [10.227, 1.281, 21.785], [3.412, 3.997, 19.482], [4.889, 7.945, 19.98], [8.579, 5.297, 19.642], [5.144, 1.335, 18.31], [10.218, 4.04, 19.427], [10.384, 9.171, 19.536], [6.471, 9.002, 19.402], [6.727, 5.06, 23.173], [1.708, 5.134, 19.267], [4.979, 9.012, 23.538], [4.965, 2.55, 19.926], [4.979, 7.644, 22.067], [3.688, 3.01, 17.634], [3.223, 3.81, 21.587], [6.727, 6.528, 21.779], [10.231, 3.81, 21.59], [10.227, 5.059, 23.176], [3.225, 1.281, 21.782], [8.455, 1.603, 17.721], [4.974, 3.763, 23.538], [1.48, 9.009, 23.539], [1.472, 10.381, 19.761], [10.226, 6.529, 21.783], [3.25, 0.516, 18.132], [1.479, 3.762, 23.55], [1.476, 0.952, 23.6], [8.477, 0.955, 23.599], [4.456, 1.525, 15.621], [8.474, 6.207, 23.597], [6.734, 3.808, 21.59], [4.978, 0.953, 23.592], [4.998, 5.082, 19.532], [4.978, 2.394, 22.066], [6.735, 9.057, 21.584], [1.288, 1.323, 18.292], [1.476, 7.644, 22.065], [1.476, 6.205, 23.597], [8.478, 7.646, 22.065], [1.697, 6.842, 18.161], [1.713, 1.864, 16.321], [6.487, 7.709, 17.75], [10.251, 2.719, 17.971], [1.541, 7.878, 20.01], [10.227, 10.306, 23.17], [3.268, 9.353, 19.483], [1.506, 5.751, 16.413], [4.518, 5.651, 13.532], [3.229, 6.53, 21.783], [6.73, 10.309, 23.169], [10.229, 9.058, 21.583], [6.947, 0.143, 18.15], [6.79, 4.114, 19.423], [8.417, 8.171, 19.723], [1.476, 2.396, 22.074], [8.479, 2.398, 22.072], [3.226, 10.305, 23.169], [8.482, 3.764, 23.549], [8.513, 2.71, 19.861], [10.443, 7.774, 18.127], [3.226, 5.058, 23.174], [6.731, 1.28, 21.78], [8.77, 9.667, 14.799], [4.979, 6.206, 23.6], [8.481, 9.012, 23.54], [3.254, 5.742, 15.015], [3.226, 9.057, 21.582], [3.015, 3.757, 15.101], [8.818, 7.532, 16.303], [8.822, 1.829, 15.856], [7.919, 0.104, 14.245], [6.606, 6.284, 15.424], [5.042, 10.414, 19.74], [1.416, 8.254, 14.18], [10.282, 2.635, 14.593], [10.288, 10.059, 12.248], [10.259, 4.773, 15.136], [1.554, 9.499, 13.718], [10.043, 5.86, 12.962], [0.826, 1.224, 13.595], [9.95, 0.196, 18.275], [4.379, 6.053, 16.69], [6.848, 7.138, 14.416], [6.691, 2.715, 17.939], [3.005, 8.217, 17.882], [0.217, 5.235, 16.31], [0.714, 10.473, 13.199], [9.028, 10.46, 12.01]]}, "structure_after_r2SCAN": {"cell_angstrom": [10.5, 10.5, 29.0], "elements": "O Si Si Si O O O Si O O O O O O O Si O O Si Si O O Si O O Si O O Si O Si O Si O Si O O O Si O O O O O Si Si O O O Si O O O O Si O O Si O O O O O Si O Si O Si Si Si O O O O O Hf O Hf O O Hf Hf Hf Hf Hf O O O Hf O O O O Hf O Hf O O O O O O O O O O O O O Hf O Hf Hf O Hf Hf O O O O Hf Hf O O O Hf O O Hf O Hf Hf Hf O O O Hf O O O O Hf O O O O B O O B Tm O O O Tm O O O B O O B B B", "tags": "11101010011010101100010010001110100001111110111101101010100001010011101011112111111121212122222122121222122212212221111121112221112222112212212111111111111111111111", "positions_angstrom": [[10.187, 4.935, 10.345], [7.028, 10.044, 10.393], [5.443, 8.876, 12.824], [6.634, 8.382, 7.658], [7.062, 0.361, 14.679], [3.826, 2.789, 8.973], [5.81, 1.906, 12.983], [9.465, 2.589, 8.425], [0.504, 2.255, 7.962], [8.425, 7.173, 13.624], [6.54, 9.335, 11.76], [0.215, 10.23, 7.919], [8.621, 10.25, 10.598], [9.564, 5.928, 6.238], [6.269, 0.996, 10.417], [0.152, 10.073, 6.284], [10.042, 3.545, 12.516], [6.315, 6.158, 11.261], [8.408, 1.641, 5.989], [4.251, 2.934, 7.433], [5.741, 6.997, 7.66], [4.762, 10.102, 13.615], [5.97, 5.375, 7.58], [7.142, 5.053, 6.517], [5.557, 3.525, 11.046], [5.689, 0.572, 6.251], [8.088, 7.968, 7.114], [10.138, 7.206, 8.549], [9.438, 3.677, 11.036], [1.89, 5.569, 12.571], [6.564, 4.688, 10.605], [8.391, 1.663, 7.624], [2.867, 2.354, 10.232], [6.766, 9.087, 9.1], [2.854, 0.858, 6.296], [1.548, 0.157, 5.624], [4.211, 0.313, 5.581], [1.647, 1.26, 10.038], [10.564, 6.53, 9.962], [3.898, 5.667, 10.767], [3.845, 1.628, 11.292], [0.368, 7.65, 14.141], [2.165, 3.704, 10.753], [4.683, 4.481, 7.134], [9.379, 8.11, 14.618], [4.826, 6.374, 11.85], [6.207, 8.007, 13.96], [9.381, 2.413, 10.031], [3.076, 2.492, 6.371], [3.45, 2.459, 15.795], [10.056, 7.231, 11.288], [6.43, 4.784, 9.016], [1.671, 6.291, 9.93], [9.149, 4.119, 8.029], [6.18, 6.214, 16.558], [2.651, 0.53, 7.907], [4.415, 7.93, 12.034], [9.586, 7.378, 7.015], [9.504, 0.503, 5.59], [8.792, 3.213, 5.59], [6.974, 1.133, 5.4], [10.239, 5.141, 17.23], [6.045, 9.573, 6.745], [5.61, 0.862, 14.173], [5.433, 1.809, 7.287], [8.686, 4.574, 6.535], [7.953, 4.245, 11.256], [5.418, 1.975, 11.407], [2.354, 5.292, 11.02], [1.196, 0.878, 8.54], [8.577, 0.678, 12.812], [10.424, 8.464, 6.118], [7.217, 5.216, 17.372], [2.708, 7.507, 14.453], [1.823, 2.522, 19.502], [8.821, 6.599, 17.753], [10.547, 1.154, 21.407], [3.712, 3.907, 19.135], [5.2, 7.84, 19.62], [8.852, 5.157, 19.32], [5.461, 1.227, 17.906], [10.515, 3.923, 19.057], [10.691, 9.022, 19.144], [6.778, 8.876, 19.009], [7.047, 4.933, 22.795], [2.01, 5.029, 18.918], [5.298, 8.885, 23.16], [5.293, 2.439, 19.538], [5.298, 7.517, 21.689], [3.912, 2.97, 17.308], [3.543, 3.682, 21.209], [7.047, 6.4, 21.401], [10.55, 3.682, 21.212], [10.546, 4.931, 22.798], [3.545, 1.153, 21.404], [8.766, 1.465, 17.346], [5.294, 3.635, 23.16], [1.8, 8.881, 23.161], [1.765, 10.251, 19.404], [10.546, 6.401, 21.405], [3.54, 0.449, 17.813], [1.799, 3.634, 23.172], [1.796, 0.824, 23.222], [8.797, 0.828, 23.221], [4.807, 1.49, 15.489], [8.793, 6.079, 23.219], [7.054, 3.68, 21.212], [5.298, 0.826, 23.214], [5.302, 4.974, 19.185], [5.298, 2.267, 21.688], [7.054, 8.93, 21.206], [1.579, 1.2, 17.962], [1.796, 7.516, 21.686], [1.796, 6.078, 23.219], [8.798, 7.518, 21.687], [2.064, 6.751, 17.81], [2.011, 1.723, 15.974], [6.717, 7.562, 17.396], [10.565, 2.609, 17.582], [1.87, 7.756, 19.639], [10.547, 10.178, 22.792], [3.585, 9.268, 19.117], [1.763, 5.583, 16.129], [4.754, 5.632, 13.27], [3.549, 6.402, 21.405], [7.049, 10.181, 22.791], [10.549, 8.93, 21.205], [7.276, 0.024, 17.784], [7.078, 3.974, 19.053], [8.728, 8.045, 19.35], [1.796, 2.269, 21.696], [8.799, 2.271, 21.694], [3.546, 10.178, 22.791], [8.802, 3.636, 23.17], [8.832, 2.56, 19.483], [10.779, 7.61, 17.759], [3.546, 4.93, 22.796], [7.051, 1.152, 21.401], [9.12, 9.668, 14.536], [5.299, 6.078, 23.222], [8.8, 8.884, 23.162], [3.402, 5.647, 14.642], [3.546, 8.93, 21.204], [3.235, 3.62, 14.734], [9.022, 7.544, 16.049], [9.188, 1.622, 15.477], [8.304, 0.191, 14.075], [6.91, 6.101, 15.096], [5.368, 10.3, 19.332], [1.688, 8.211, 13.952], [10.751, 2.515, 14.362], [10.52, 10.038, 11.932], [10.478, 4.689, 14.872], [1.822, 9.385, 13.334], [10.255, 5.789, 12.83], [1.208, 1.146, 13.21], [10.251, 0.07, 17.927], [4.616, 5.898, 16.314], [7.136, 7.06, 14.184], [7.013, 2.591, 17.543], [3.342, 8.149, 17.518], [0.467, 5.12, 16.035], [1.011, 10.394, 12.83], [9.264, 10.494, 11.782]]}, "notes_on_the_results": {"known_limit": "Where our DFT code holds a lanthanide's 4f shell in the core, it uses pslibrary's PAW files with an added f projector. That projector was set by agreement with VASP, so a repeat in VASP isn't wholly independent. "}, "run_times": ["melt and quench of 2 cells with the learned potential PET-MAD, 64 runs (164 atoms): 2,099 to 4,952 s each on 4 vCPUs (AMD EPYC, Intel Xeon).", "r²SCAN relaxation in our DFT code, 128 runs (164 atoms): 104 to 811 s each on 16 vCPUs (AMD EPYC, Intel Xeon).", "HSE06 single point in our DFT code, 4 runs (164 atoms): 453 to 1,046 s each on 16 vCPUs (AMD EPYC, Intel Xeon)."]}